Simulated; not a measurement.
{"material": "amorphous Ta₉₄Si₆ oxide", "family": "optical oxide films and glasses", "design": {"base": "Ta", "second": "Si", "second_percent": 6, "third": null, "third_percent": 0, "fourth": null, "fourth_percent": 0}, "nominal_atomic_percent": {"O": 71.18, "Si": 1.73, "Ta": 27.09}, "method": "One cell of this glass, which learned potentials quenched from the melt and DFT then relaxed. One cell's values scatter about the glass's. Springs kept the hot anions from pairing. So fast a quench leaves more disorder than a real glass has, and the composition may really crystallise or unmix. VASP then calculated the cells in r²SCAN+rVV10 at one k-point, without spin. A cell counts as relaxed if no force is over 0.15 eV/Å. A learned potential proposes how the ions follow a strain or a field, and directions in which it slides are pinned. That can leave one cell's modulus a fifth too high. The moduli are Voigt's averages, an upper bound. Neighbours are counted within 1.32 times the cation's usual distance to its three nearest anions, and their means are over the cations. The mean bond length averages each kind of bond's median. The formation energy is from the elements' crystals and molecules, whose runs had their own cutoff and k-meshes, with no correction. The electrons' responses are plain r²SCAN's. The spectrum is of independent electrons on a finer mesh, with the empty bands raised by HSE06's shift. Tauc's line is fitted where α is 30,000 to 200,000 per cm, and no gap is given where it ends well below the cells' lowest transitions. The index is at 633 nm, from ε∞ in a finite field, with that spectrum's dispersion.", "check_against_measurements": {"summary": "Against measurements on dense films and bulk glasses of oxides and oxynitrides, this method's mean error, and its root-mean-square error in a change, were: density 1% low and 5% (45 cases); Young's modulus 18% low and 21% (29 cases); index 1% high and 3% (34 cases); dielectric constant κ 3% low and 37% (76 cases); Tauc gap 13% low and 23% (31 cases, and 1 with no value). Over amorphous materials of all sorts, they were 1% high and 2% for 50 bond lengths, and 1% high and 13% for 53 coordination numbers. No formation energy or thermal conductivity was compared.", "properties": {"density": {"bar": "met", "least_change_taken_as_resolved": "12%"}, "Young's modulus": {"bar": "missed, with an error in a change of 21% (23% among films), against a bar of 11% and 64% for predicting no change", "least_change_taken_as_resolved": "26%"}, "refractive index": {"bar": "missed, with an error in a change of 4.1% among films, against a bar of 3.5% and 19% for predicting no change", "least_change_taken_as_resolved": "7%"}, "dielectric constant κ": {"bar": "missed, with an error in a change of 37% (45% among films), against a bar of 15% and 90% for predicting no change", "least_change_taken_as_resolved": "57%"}, "Tauc gap": {"bar": "missed, with an error in a change of 23%, against a bar of 9% and 39% for predicting no change", "least_change_taken_as_resolved": "26%"}, "mean bond length": {"bar": "missed, with an error in a change of 2.7% among films, against a bar of 2% and 22% for predicting no change", "least_change_taken_as_resolved": "4%"}, "mean coordination number": {"bar": "missed, with an error in a change of 13% (15% among films), against a bar of 10% and 69% for predicting no change", "least_change_taken_as_resolved": "17%"}}}, "atoms_in_the_cell": {"O": 72, "Si": 1, "Ta": 28}, "density_g_per_cm3": 7.211, "youngs_modulus_gpa": 97.171, "mean_coordination": 5.552, "mean_bond_length_angstrom": 1.951, "formation_energy_ev_per_atom": -3.007, "bulk_modulus_gpa": 61.559, "shear_modulus_gpa": 39.279, "failures": [], "structure_from_the_learned_potential": {"cubic_cell_side_angstrom": 11.373, "positions_angstrom": {"O": [[10.16, 4.545, 9.945], [4.208, 7.075, 2.722], [7.77, 11.027, 4.953], [11.166, 5.124, 7.596], [4.689, 3.482, 7.373], [9.064, 10.058, 11.02], [7.643, 6.252, 10.302], [2.605, 8.461, 1.825], [8.715, 1.662, 3.858], [2.573, 10.725, 4.494], [7.532, 6.373, 7.528], [4.461, 2.175, 1.316], [9.759, 6.993, 8.868], [2.423, 3.906, 8.362], [5.557, 1.55, 9.495], [0.664, 6.174, 4.624], [3.848, 9.812, 6.673], [4.895, 0.717, 5.463], [5.975, 1.075, 2.959], [10.627, 3.915, 4.352], [1.633, 3.875, 5.927], [5.604, 5.489, 8.803], [6.996, 2.73, 5.497], [1.673, 8.432, 4.38], [9.753, 7.132, 5.827], [0.977, 4.755, 2.172], [1.196, 4.417, 10.731], [2.441, 0.407, 2.205], [1.443, 2.499, 3.6], [2.489, 1.625, 10.081], [6.765, 8.626, 10.617], [6.827, 3.255, 0.193], [7.761, 7.938, 1.678], [1.778, 6.932, 0.113], [1.443, 10.967, 7.468], [3.643, 1.099, 7.798], [9.886, 9.397, 4.351], [1.084, 10.158, 0.351], [8.955, 5.495, 1.033], [6.755, 6.658, 3.805], [4.219, 7.876, 10.808], [3.19, 4.809, 1.031], [11.082, 0.263, 2.705], [8.502, 10.562, 2.199], [10.574, 7.539, 0.046], [5.417, 4.552, 2.667], [4.284, 7.762, 5.097], [5.396, 5.302, 5.852], [4.51, 10.104, 2.917], [11.357, 0.767, 10.731], [3.31, 4.901, 4.477], [1.57, 2.473, 0.953], [0.061, 8.45, 2.546], [8.548, 1.083, 9.96], [0.18, 8.62, 6.399], [8.183, 4.501, 3.513], [11.029, 0.202, 5.112], [6.154, 10.799, 0.825], [7.405, 3.442, 8.541], [3.594, 11.253, 0.129], [10.174, 0.06, 7.944], [0.231, 2.334, 8.38], [1.71, 1.329, 5.8], [9.939, 2.295, 6.247], [11.102, 9.549, 9.42], [8.507, 4.512, 6.411], [5.283, 7.923, 8.308], [9.832, 6.804, 3.395], [5.31, 5.918, 0.284], [2.399, 8.348, 8.301], [3.077, 6.242, 7.035], [4.42, 3.681, 10.415]], "Si": [[1.669, 4.081, 0.868]], "Ta": [[9.426, 11.089, 3.718], [3.74, 2.554, 9.056], [7.132, 2.307, 9.955], [3.309, 4.522, 6.436], [9.484, 6.159, 10.65], [0.721, 8.413, 0.87], [0.476, 4.048, 8.968], [10.076, 11.184, 9.872], [6.557, 4.762, 7.35], [7.604, 9.541, 0.732], [1.233, 0.691, 3.785], [6.585, 1.064, 4.686], [8.326, 6.249, 2.643], [3.231, 0.18, 6.262], [1.828, 0.673, 0.297], [11.118, 7.907, 4.506], [3.513, 6.891, 0.818], [3.919, 7.991, 7.123], [8.863, 3.322, 4.822], [11.233, 1.153, 6.797], [3.313, 8.794, 3.67], [4.649, 0.192, 1.692], [5.093, 5.861, 3.974], [9.455, 6.084, 7.232], [5.077, 3.848, 0.842], [0.839, 9.297, 7.937], [1.033, 4.41, 4.11], [5.898, 7.014, 10.05]]}}, "structure_relaxed_by_dft": {"cubic_cell_side_angstrom": 11.289, "positions_angstrom": {"O": [[10.038, 4.419, 9.814], [4.242, 7.109, 2.639], [7.674, 10.965, 4.953], [11.132, 5.113, 7.535], [4.694, 3.398, 7.315], [9.074, 9.947, 11.059], [7.581, 6.112, 10.174], [2.549, 8.427, 1.816], [8.601, 1.67, 3.834], [2.522, 10.646, 4.42], [7.464, 6.305, 7.459], [4.391, 2.224, 1.355], [9.721, 6.974, 8.848], [2.441, 3.874, 8.29], [5.507, 1.461, 9.49], [0.636, 6.134, 4.655], [3.895, 9.738, 6.49], [4.817, 0.826, 5.34], [5.984, 1.106, 2.876], [10.593, 3.846, 4.411], [1.634, 3.82, 5.895], [5.549, 5.417, 8.683], [6.927, 2.769, 5.541], [1.638, 8.38, 4.396], [9.605, 7.033, 5.723], [0.956, 4.808, 2.156], [1.154, 4.489, 10.636], [2.471, 0.457, 2.186], [1.442, 2.523, 3.528], [2.409, 1.663, 9.959], [6.809, 8.544, 10.445], [6.811, 3.159, 0.246], [7.586, 7.83, 1.68], [1.76, 6.981, 0.04], [1.511, 10.87, 7.348], [3.669, 1.027, 7.756], [9.745, 9.317, 4.336], [1.072, 10.177, 0.44], [8.806, 5.35, 1.037], [6.741, 6.647, 3.9], [4.232, 7.87, 10.684], [3.173, 4.837, 0.994], [10.962, 0.299, 2.646], [8.375, 10.465, 2.207], [10.417, 7.409, 0.137], [5.419, 4.609, 2.633], [4.222, 7.649, 5.021], [5.317, 5.214, 5.801], [4.501, 10.065, 2.914], [11.245, 0.825, 10.668], [3.245, 4.896, 4.411], [1.55, 2.526, 0.933], [0.058, 8.429, 2.531], [8.498, 0.948, 9.785], [0.076, 8.529, 6.389], [8.126, 4.473, 3.577], [10.949, 0.173, 5.038], [6.082, 10.698, 0.774], [7.329, 3.363, 8.524], [3.578, 11.233, 0.085], [10.324, 11.032, 7.888], [0.225, 2.275, 8.282], [1.68, 1.34, 5.725], [9.77, 2.109, 6.276], [11.16, 9.383, 9.602], [8.514, 4.432, 6.47], [5.226, 7.871, 8.197], [9.787, 6.743, 3.293], [5.294, 5.888, 0.241], [2.329, 8.374, 8.179], [3.019, 6.189, 6.99], [4.426, 3.654, 10.328]], "Si": [[1.649, 4.134, 0.851]], "Ta": [[9.318, 11.013, 3.694], [3.76, 2.512, 8.986], [7.104, 2.2, 9.918], [3.311, 4.475, 6.393], [9.394, 6.025, 10.594], [0.655, 8.399, 0.822], [0.49, 4.003, 8.88], [10.045, 11.024, 9.854], [6.537, 4.631, 7.258], [7.511, 9.432, 0.718], [1.205, 0.715, 3.723], [6.556, 1.122, 4.626], [8.235, 6.176, 2.642], [3.226, 0.187, 6.187], [1.811, 0.73, 0.288], [11.004, 7.854, 4.471], [3.496, 6.889, 0.775], [3.832, 7.94, 7.047], [8.846, 3.293, 4.862], [11.195, 1.07, 6.748], [3.264, 8.768, 3.628], [4.602, 0.24, 1.681], [5.053, 5.909, 3.965], [9.385, 6.076, 7.214], [5.093, 3.857, 0.841], [0.716, 9.29, 7.905], [1.088, 4.417, 4.087], [5.865, 6.949, 9.903]]}}, "run_times": ["melt and quench on the learned potential PET-MAD-S 1.6 (with VASP's single points, to correct its pressure), 6 runs (97 to 101 atoms): 3,258 to 7,306 s each on 4 vCPUs (AMD EPYC, Intel Xeon).", "r²SCAN+rVV10 relaxation in VASP, 6 runs (97 to 101 atoms): 617 to 2,786 s each on 16 vCPUs (AMD EPYC).", "r²SCAN response to a field in VASP, 4 runs (97 to 101 atoms): 1,074 to 2,690 s each on 16 vCPUs (AMD EPYC, Intel Xeon).", "r²SCAN+rVV10 force constants in VASP, 4 runs (97 to 101 atoms): 680 to 1,080 s each on 16 vCPUs (AMD EPYC).", "r²SCAN+rVV10 elastic constants in VASP, 6 runs (97 to 101 atoms): 853 to 3,107 s each on 16 vCPUs (AMD EPYC, Intel Xeon).", "HSE06 levels in VASP, 4 runs (97 to 101 atoms): 245 to 391 s each on 16 vCPUs (AMD EPYC).", "r²SCAN optical spectrum in VASP, 4 runs (97 to 101 atoms): 595 to 888 s each on 16 vCPUs (AMD EPYC, Intel Xeon)."]}